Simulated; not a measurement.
{"formula": "Sc11Ni4Cu9", "space_group": "Cmmm", "property": "relaxed structure and formation energy", "method": {"name": "r²SCAN", "program": "dft", "known_error": "On alloys and other crystals with few anions or none in our tests, it missed measured formation enthalpies by 0.05 eV per atom and volumes by 1.5% on average. Its competing phases and elements may have used any of our builds. Put on one zero, their energies agreed within 0.13 meV per atom in nine of ten, but about one magnetic run in fifty ended in another state."}, "notes": ["A learned potential took the relaxation's first steps, and DFT finished it. No distortion of lower symmetry was looked for, except any that an order of spins or orbitals brings, so the crystal may be unstable against one.", "The hull is built from a list of measured and predicted phases of these elements, in the same method. Most of those were relaxed by a learned potential and then loosely by DFT, which in a few left the potential's cell as it was.", "In our tests the cohesive energies of 22 transition metals missed by 0.4 eV per atom on average, and a compound carries its elements' errors in proportion.", "The states at the Fermi level are averaged over about 0.1 eV.", "A label such as Sc1 counts that element's sites, in the structure's order.", "The formation energy is relative to hcp Sc (ferromagnetic in r²SCAN, unlike the real metal; the moments lower that metal by about 40 meV per Sc atom), ferromagnetic fcc Ni and fcc Cu.", "Our list of phases has no other structure of this formula, so none was compared."], "structure": {"cell": {"a": 12.737, "b": 18.939, "c": 3.234}, "sites": [["Sc", "2a", 0, 0, 0], ["Sc", "4g", 0.2752, 0, 0], ["Sc", "4i", 0, 0.1711, 0], ["Sc", "4i", 0, 0.3658, 0], ["Sc", "8p", 0.2435, 0.1698, 0], ["Ni", "8q", 0.1487, 0.4071, 0.5], ["Cu", "2c", 0.5, 0, 0.5], ["Cu", "8q", 0.1067, 0.266, 0.5], ["Cu", "8q", 0.1325, 0.0771, 0.5]], "relaxed_in": "r²SCAN", "before_relaxation": {"source": "a calculated one from the Alexandria database", "space_group": "Cmmm", "cell": {"a": 12.812, "b": 19.056, "c": 3.27}, "sites": [["Sc", "2a", 0, 0, 0], ["Sc", "4g", 0.2784, 0, 0], ["Sc", "4i", 0, 0.1702, 0], ["Sc", "4i", 0, 0.3649, 0], ["Sc", "8p", 0.2433, 0.1702, 0], ["Ni", "8q", 0.1487, 0.4057, 0.5], ["Cu", "2c", 0.5, 0, 0.5], ["Cu", "8q", 0.1079, 0.2645, 0.5], ["Cu", "8q", 0.1324, 0.0773, 0.5]]}}, "values": {"formation_energy_eV_per_atom": -0.293, "energy_above_hull_meV_per_atom": 37, "cohesive_energy_eV_per_atom": 4.37, "band_gap_eV": 0.0, "states_at_fermi_level_per_eV_per_atom": 0.67, "unenhanced_sommerfeld_coefficient_mJ_per_K2_per_mol_of_atoms": 1.58, "density_g_per_cm3": 5.54, "volume_Å3_per_atom": 16.25, "magnetic_order": "none", "dimensions_of_bonding": 3, "is_polar": false, "nearest_neighbours_Å": {"Sc–Ni": 2.57, "Ni–Cu": 2.59, "Cu–Cu": 2.72, "Sc–Cu": 2.76}, "neighbours": {"Sc1": "8 Cu at 2.76 Å and 6 Sc (2 at 3.23, 2 at 3.24 and 2 at 3.50 Å)", "Sc2": "4 Ni at 2.58 Å, 6 Cu (4 at 2.84 and 2 at 3.29 Å) and 5 Sc (2 at 3.23, 2 at 3.24 and 1 at 3.50 Å)", "Sc3": "8 Cu (4 at 2.77 and 4 at 2.94 Å) and 5 Sc (2 at 3.10, 2 at 3.23 and 1 at 3.24 Å)", "Sc4": "4 Ni at 2.61 Å, 6 Cu (4 at 2.83 and 2 at 3.01 Å) and 4 Sc (2 at 3.23 and 2 at 3.34 Å)", "Sc5": "2 Ni at 2.57 Å, 6 Cu (2 at 2.77, 2 at 2.78 and 2 at 2.99 Å) and 6 Sc at 3.04 to 3.34 Å", "Ni": "6 Sc (2 at 2.57, 2 at 2.58 and 2 at 2.61 Å) and 3 Cu (1 at 2.59, 1 at 2.73 and 1 at 2.80 Å)", "Cu1": "4 Ni at 2.59 Å, 8 Sc (4 at 3.01 and 4 at 3.29 Å) and 2 Cu at 3.23 Å", "Cu2": "3 Cu (1 at 2.72 and 2 at 3.23 Å), 1 Ni at 2.73 Å and 8 Sc at 2.77 to 2.99 Å", "Cu3": "8 Sc at 2.76 to 2.94 Å, 1 Ni at 2.80 Å and 3 Cu (1 at 2.92 and 2 at 3.23 Å)"}, "shortest_distances_of_other_pairs_Å": {"Ni–Ni": 3.23}, "lowest_mixture_of_other_formulas": [{"formula": "Sc3Ni2Cu", "space_group": "P4/mmm", "share_of_atoms": 0.5, "formation_energy_eV_per_atom": -0.402, "structure_is_from": "Alexandria"}, {"formula": "ScCu2", "space_group": "I4/mmm", "share_of_atoms": 0.25, "formation_energy_eV_per_atom": -0.245, "structure_is_from": "the Materials Project"}, {"formula": "ScCu", "space_group": "Pm-3m", "share_of_atoms": 0.25, "formation_energy_eV_per_atom": -0.27, "structure_is_from": "the Materials Project"}], "energy_above_that_mixture_meV_per_atom": 37}, "notes_on_the_results": {"notes": ["The relaxed crystal is itself among the listed phases, one from Alexandria.", "No lower state came from starting with parallel or opposed spins."]}, "run_times": {"relaxation_and_ground_state": ["The learned potential PET-OMat, first guess at the structure, which DFT may not use (24 atoms): 12 s on 4 vCPUs (AMD EPYC).", "r²SCAN single point, 3 runs (24 atoms): from 15 s (99 k-points, light settings) to 34 s (24 k-points, spin-polarised) on 4 vCPUs (AMD EPYC), summing to 68 s.", "r²SCAN single point, 13 runs: from 13 s (24 atoms, 99 k-points, spin-polarised, light settings) to 50 s (48 atoms, 48 k-points, spin-polarised, light settings) on 16 vCPUs, summing to 6.1 min.", "r²SCAN relaxation, 2 runs (24 atoms): 20 s (108 k-points, 6 steps) and 45 s (240 k-points, 5 steps) on 16 vCPUs.", "r²SCAN single point with band energies (24 atoms, 108 k-points, bands at 118 k-points): 55 s on 16 vCPUs (Intel Xeon).", "Together these used 2.3 vCPU-hours."]}}